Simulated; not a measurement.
{"formula": "Ca3TeO6", "space_group": "R-3", "property": "electronic permittivity and Born charges", "method": {"name": "HSE06 perturbation theory, with the ions held, on the structure from r²SCAN", "program": "dft", "known_error": "In our tests of HSE06 on 19 crystals without moments, the electronic permittivity was typically 2% from the measured one, and at worst 35% too low."}, "notes": ["The indices and the reflectance, at normal incidence, hold well below the gap and above the vibrations, and the polarisability is by Clausius and Mossotti's relation. A single permittivity is a mean over directions, and the single index and the reflectance follow from the mean electronic permittivity. The principal indices are listed lowest first, and the birefringence is their spread.", "Tensors have x along a and y in the plane of a and b, and a Born tensor is that of the atom at its site's listed position, with a row for each direction of the field. An element's sites are numbered in the structure's order.", "The structure's stability wasn't tested in HSE06.", "The values leave out spin–orbit coupling.", "The remaining notes are on the crystal's structure and ground state.", "The gap in r²SCAN is typically 20 to 30% too narrow, by our tests."], "values": {"electronic_permittivity": 3.08, "refractive_index": 1.75, "principal_refractive_indices": [1.739, 1.761, 1.761], "birefringence": 0.022, "reflectance_below_the_gap": 0.075, "electronic_polarisability_Å3_per_formula_unit": 13.7, "electronic_permittivity_tensor": [[3.1, 0, 0], [0, 3.1, 0], [0, 0, 3.02]], "born_charges_e": [{"site": "Ca", "mean": 2.36, "tensor": [[2.29, -0.04, -0.04], [0.01, 2.5, -0.06], [-0.21, 0.07, 2.29]]}, {"site": "Te1", "mean": 4.81, "tensor": [[4.65, 0.01, 0], [-0.01, 4.65, 0], [0, 0, 5.12]]}, {"site": "Te2", "mean": 4.82, "tensor": [[5.09, 0.14, 0], [-0.14, 5.09, 0], [0, 0, 4.28]]}, {"site": "O1", "mean": -1.99, "tensor": [[-1.84, 0.22, -0.21], [0.21, -2.28, 0.46], [-0.19, 0.47, -1.83]]}, {"site": "O2", "mean": -1.98, "tensor": [[-1.65, 0.15, -0.16], [0.17, -2.26, 0.46], [-0.12, 0.46, -2.02]]}]}, "structure": {"cell": {"a": 9.392, "c": 11.05}, "sites": [["Ca", "18f", 0.0389, 0.2684, 0.2085], ["Te", "3a", 0, 0, 0], ["Te", "3b", 0, 0, 0.5], ["O", "18f", 0.0262, 0.1767, 0.8955], ["O", "18f", 0.0287, 0.1863, 0.4047]], "relaxed_in": "r²SCAN", "starting_structure": "a calculated one from the Open Quantum Materials Database"}, "ground_state": {"method": "r²SCAN", "program": "dft", "energy_above_hull_meV_per_atom": 0, "magnetic_order": "none"}, "run_times": {"this_property": ["HSE06 single point (20 atoms, 3×3×3 k-mesh): 24 s on 16 vCPUs (Intel Xeon).", "HSE06 DFPT permittivity and Born charges with their ground state (20 atoms, 3×3×3 k-mesh, further k-points of its own for the field's response): 56 s on 32 vCPUs (Intel Xeon).", "Together these used 36 vCPU-minutes."]}}